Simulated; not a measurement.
{"formula": "K2NaPdF6", "space_group": "I4/mmm", "property": "Bader charges", "method": {"name": "r²SCAN, with Bader's analysis of the density", "program": "our DFT code", "known_error": "In our tests on over 100 crystals, our DFT code's and VASP's mean charges of an element differed by 0.01 e in the median, and by about 0.3 e at most, in perchlorates, where our DFT code's match a calculation with all the electrons."}, "notes": ["Sites are numbered by element in the order of the structure's list, and are given only where an element's atoms differ by 0.05 e or more.", "A Bader charge is not an oxidation state: in a salt it's usually smaller, and in an alloy it also counts how the atoms share the space.", "Our own script averages the atoms' charges, and gives any maximum of the density on a bond between two like atoms of a non-metal or metalloid to those atoms.", "The remaining notes are on the crystal's structure and ground state.", "r²SCAN can choose the wrong magnetic order, or give one to a crystal that really has none."], "caution": "The crystal's structure or ground state is in some doubt; see the notes after the results.", "structure": {"cell": {"a": 5.857, "c": 8.699}, "sites": [["K", "4d", 0, 0.5, 0.25], ["Na", "2a", 0, 0, 0], ["Pd", "2b", 0, 0, 0.5], ["F", "4e", 0, 0, 0.2516], ["F", "8h", 0.2641, 0.2641, 0]], "relaxed_in": "r²SCAN", "starting_structure": "a calculated one from the Materials Project"}, "values": {"mean_charges_e": {"K": 0.91, "Na": 0.9, "Pd": 1.59, "F": -0.72}, "charges_of_unlike_sites_e": {"F1": -0.77, "F2": -0.69}, "mean_basin_volumes_Å3": {"K": 19.6, "Na": 7.2, "Pd": 11.8, "F": 15.1}}, "ground_state": {"method": "r²SCAN", "program": "our DFT code", "energy_above_hull_meV_per_atom": 0, "magnetic_order": "antiferromagnetic", "kind_of_order_is_decided_in_this_method": false}, "notes_on_the_results": {"notes": ["The remaining notes are on the crystal's structure and ground state.", "Learned potentials relaxed some other structures of this formula and put them higher, and DFT didn't calculate them, so one may still be lower.", "The magnetic order is undecided, since the lowest states are too close to rank with confidence.", "Without a U, the gap in r²SCAN of a compound with moments on an open d shell can be several times too narrow."]}, "run_times": {"this_property": ["Our DFT code, r²SCAN single point with Bader charges (20 atoms, 150 k-points, spin-polarised): 34 s on 16 vCPUs (Intel Xeon)."]}}